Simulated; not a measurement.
{"material": "monolayer PtSe₂ on In(101)", "family": "contacts to monolayer semiconductors", "design": {"channel": "PtSe2", "contact": "In", "face": null}, "system": "monolayer PtSe₂ on In(101)", "channel": "PtSe₂", "contact": "In", "contact_structure": "body-centred tetragonal", "contact_face": "(101)", "method": "One unstrained sheet on a slab of the contact, relaxed in r²SCAN+rVV10 by our DFT code, with 0.1 eV of Gaussian smearing, from a structure that the learned potential PET-MAD had chosen and relaxed. The Fermi level and the electrostatic potential are from r²SCAN+rVV10 single points in our DFT code. The work of separation is from r²SCAN+rVV10 single points on the whole and its two parts, in our DFT code. The free sheet's HSE06 band edges, from our DFT code, with corrections for spin–orbit coupling and the k-mesh from r²SCAN+rVV10 in VASP 6.6.1 (our patched build), are placed by the electrostatic potential at the sheet's innermost atoms. The values are the cells' weighted mean. The sheet can shift the work function even of this contact's underside, so that is taken from a single point on each bare slab, with the contact's atoms left in place, in r²SCAN+rVV10 in our DFT code. The change in the vacuum level is counted from that bare underside too, so it includes any change that the sheet makes by moving the contact's top atoms.", "check_against_measurements": {"summary": "Against published spectra of 18 monolayers on clean conductors (such as those of Bruix et al.), hole barriers were 0.20 eV off (root mean square, and 0.64 at worst), and the change from one channel to another 0.13 eV off, while three monolayer transistors' electron barriers (Xing et al. and Liu et al.) were 0.16 to 0.63 eV under the calculated ones. The change from one contact to another is much less sure: in those spectra it was 0.23 eV off, no better than predicting no change (0.20), and in devices, mostly of thicker flakes that were calculated as one sheet, it was 0.34 eV off against 0.42, a gain that rests on one laboratory's series, with only 5 of 14 large calculated changes measured at half their size or more. One more measured contact gave no result, as its relaxation didn't settle. A later comparison, with one spectrum each of MoSSe, WSSe, PtTe₂, phosphorene, arsenene and PbI₂ (such as that of Sakano et al.), was worse: their hole barriers were 0.38 eV off (0.73 for phosphorene), and a change of channel 0.41 eV, against 0.73 for predicting none. Beyond those, only the dichalcogenides of Mo and W, PtSe₂, InSe and GaSe were compared. The other properties, the metallic compounds and most of the other contacts weren't.", "properties": {"electron barrier": {"bar": "missed, with an error of 0.23 eV in a change of contact in spectra, against 0.20 for predicting no change, though it met the bar in devices and, over all the spectra, for a change of channel", "least_change_taken_as_resolved": "0.45 eV"}, "hole barrier": {"bar": "missed, with an error of 0.23 eV in a change of contact in spectra, against 0.20 for predicting no change, though it met the bar in devices and, over all the spectra, for a change of channel", "least_change_taken_as_resolved": "0.45 eV"}}, "failed": {"a barrier's change between two contacts, against spectra": "an error in a change of 0.23 eV, against a bar of 0.40 and 0.20 for predicting no change, though it beat that against devices"}}, "limits": "This is an ideal, clean and static contact to an undoped sheet, unlike a metal that is evaporated straight onto one. The free sheet's edges are moved rigidly, which leaves out the contact's screening of the gap and the mixing of their states. Barriers read from transistors can be far lower. Only pure Fe, Co and Ni have spin, and no charge density wave is looked for, though a contact's free top layer can relax into one. A thin slab's work function and the change in its vacuum level swing with its thickness, and the sheet can settle differently on each slab. Here the two slabs' changes are 0.17 eV apart (4.4% of the work function).", "definitions": "The electron barrier is the sheet's conduction edge less the Fermi level, and the hole barrier the Fermi level less its valence edge. The spacing is between the two facing planes of atoms. The work of separation parts the two without letting either relax.", "free_sheet": {"structure": "1T", "lattice_A": [3.684, 3.684], "ionisation_energy_eV": 5.874, "electron_affinity_eV": 4.133}, "values": {"electron_barrier_eV": null, "hole_barrier_eV": null, "work_function_of_slab_underside_eV": 3.922, "vacuum_level_change_on_adding_sheet_eV": 0.767, "rigid_work_of_separation_J_per_m2": 0.556, "spacing_between_outer_planes_A": 2.865}, "cells": [{"contact_thickness": "4 planes", "contact_strains": [0.0103, -0.006], "area_A2": 152.83, "weight": 0.5, "values": {"electron_barrier_eV": null, "hole_barrier_eV": null, "work_function_of_slab_underside_eV": 3.829, "vacuum_level_change_on_adding_sheet_eV": 0.854, "rigid_work_of_separation_J_per_m2": 0.575, "spacing_between_outer_planes_A": 2.903}, "largest_force_eV_per_A": 0.023, "structure_from_learned_potential": {"cell_A": [[0.0, 6.382, 0.0], [-23.949, -3.191, 0.0], [0.0, 0.0, 27.758]], "symbols": ["Pt", "Se", "Se", "Pt", "Se", "Se", "Pt", "Se", "Se", "Pt", "Se", "Se", "Pt", "Se", "Se", "Pt", "Se", "Se", "Pt", "Se", "Se", "Pt", "Se", "Se", "Pt", "Se", "Se", "Pt", "Se", "Se", "Pt", "Se", "Se", "Pt", "Se", "Se", "Pt", "Se", "Se", "In", "In", "In", "In", "In", "In", "In", "In", "In", "In", "In", "In", "In", "In", "In", "In", "In", "In", "In", "In", "In", "In", "In", "In", "In", "In", "In", "In", "In", "In", "In", "In", "In", "In", "In", "In", "In", "In", "In", "In", "In", "In", "In", "In", "In", "In", "In", "In", "In", "In", "In", "In", "In", "In", "In", "In", "In", "In", "In", "In", "In", "In", "In", "In"], "positions_A": [[-22.507, -0.393, 19.398], [-22.497, 1.73, 20.744], [-20.667, 0.681, 18.064], [-18.81, -0.392, 19.385], [-18.815, 1.73, 20.731], [-16.972, 0.667, 18.065], [-20.66, 2.793, 19.395], [-20.655, 4.928, 20.728], [-18.818, 3.858, 18.056], [-15.127, -0.393, 19.4], [-15.136, 1.742, 20.734], [-13.293, 0.679, 18.058], [-16.979, 2.803, 19.388], [-16.976, 4.924, 20.732], [-15.121, 3.876, 18.068], [-11.453, -0.384, 19.403], [-11.45, 1.734, 20.75], [-9.594, 0.689, 18.083], [-13.285, 2.8, 19.403], [-13.29, 4.927, 20.746], [-11.444, 3.856, 18.087], [-7.764, -0.389, 19.417], [-7.756, 1.742, 20.754], [-5.921, 0.659, 18.092], [-9.602, 2.803, 19.418], [-9.613, 4.936, 20.754], [-7.778, 3.88, 18.075], [-4.079, -0.391, 19.419], [-4.089, 1.739, 20.756], [-2.247, 0.686, 18.091], [-5.92, 2.805, 19.4], [-5.923, 4.92, 20.752], [-4.064, 3.874, 18.074], [-0.388, -0.389, 19.41], [-0.39, 1.733, 20.753], [1.442, 0.669, 18.062], [-2.24, 2.8, 19.422], [-2.232, 4.932, 20.758], [-0.403, 3.856, 18.087], [-20.862, -1.717, 15.066], [-14.873, -1.768, 15.168], [-17.708, 0.273, 15.18], [-20.785, 1.406, 15.178], [-11.938, 0.15, 15.058], [-14.798, 1.491, 15.123], [-17.937, 3.466, 15.146], [-5.867, 0.162, 15.186], [-8.942, 1.309, 15.175], [-11.776, 3.38, 15.191], [0.23, 0.198, 15.138], [-2.778, 1.312, 15.197], [-5.89, 3.291, 15.021], [-8.772, 4.532, 15.191], [0.038, 3.434, 15.166], [-2.985, 4.522, 15.151], [-19.198, -1.595, 12.358], [-13.211, -1.595, 12.358], [-16.205, 0.0, 12.358], [-19.198, 1.595, 12.358], [-10.218, 0.0, 12.358], [-13.211, 1.595, 12.358], [-16.205, 3.191, 12.358], [-4.23, 0.0, 12.358], [-7.224, 1.595, 12.358], [-10.218, 3.191, 12.358], [-22.192, 3.191, 12.358], [-1.237, 1.595, 12.358], [-4.23, 3.191, 12.358], [-7.224, 4.786, 12.358], [-22.192, 0.0, 12.358], [-1.237, 4.786, 12.358], [-17.442, -1.595, 9.707], [-11.454, 4.786, 9.707], [-14.448, 0.0, 9.707], [-17.442, 1.595, 9.707], [-8.461, 0.0, 9.707], [-11.454, 1.595, 9.707], [-14.448, 3.191, 9.707], [-2.474, 0.0, 9.707], [-5.467, 1.595, 9.707], [-8.461, 3.191, 9.707], [-20.435, 3.191, 9.707], [-23.429, -1.595, 9.707], [-2.474, 3.191, 9.707], [-5.467, 4.786, 9.707], [-20.435, 0.0, 9.707], [-23.429, 1.595, 9.707], [-15.685, -1.595, 7.0], [-9.698, 4.786, 7.0], [-12.691, 0.0, 7.0], [-15.685, 1.595, 7.0], [-6.704, 0.0, 7.0], [-9.698, 1.595, 7.0], [-12.691, 3.191, 7.0], [-0.717, 0.0, 7.0], [-3.71, 1.595, 7.0], [-6.704, 3.191, 7.0], [-18.678, 3.191, 7.0], [-21.672, -1.595, 7.0], [-0.717, 3.191, 7.0], [-3.71, 4.786, 7.0], [-18.678, 0.0, 7.0], [-21.672, 1.595, 7.0]]}, "structure_after_dft": {"cell_A": [[0.0, 6.382, 0.0], [-23.949, -3.191, 0.0], [0.0, 0.0, 27.758]], "symbols": ["Pt", "Se", "Se", "Pt", "Se", "Se", "Pt", "Se", "Se", "Pt", "Se", "Se", "Pt", "Se", "Se", "Pt", "Se", "Se", "Pt", "Se", "Se", "Pt", "Se", "Se", "Pt", "Se", "Se", "Pt", "Se", "Se", "Pt", "Se", "Se", "Pt", "Se", "Se", "Pt", "Se", "Se", "In", "In", "In", "In", "In", "In", "In", "In", "In", "In", "In", "In", "In", "In", "In", "In", "In", "In", "In", "In", "In", "In", "In", "In", "In", "In", "In", "In", "In", "In", "In", "In", "In", "In", "In", "In", "In", "In", "In", "In", "In", "In", "In", "In", "In", "In", "In", "In", "In", "In", "In", "In", "In", "In", "In", "In", "In", "In", "In", "In", "In", "In", "In", "In"], "positions_A": [[-22.508, -0.38, 19.367], [-22.499, 1.742, 20.708], [-20.665, 0.682, 18.031], [-18.815, -0.378, 19.376], [-18.821, 1.746, 20.704], [-16.972, 0.68, 18.029], [-20.665, 2.807, 19.374], [-20.667, 4.942, 20.7], [-18.828, 3.874, 18.034], [-15.137, -0.385, 19.376], [-15.141, 1.75, 20.7], [-13.303, 0.687, 18.03], [-16.984, 2.811, 19.367], [-16.976, 4.931, 20.705], [-15.133, 3.87, 18.035], [-11.459, -0.377, 19.379], [-11.45, 1.745, 20.71], [-9.604, 0.682, 18.041], [-13.29, 2.811, 19.379], [-13.298, 4.936, 20.711], [-11.45, 3.87, 18.045], [-7.767, -0.378, 19.384], [-7.773, 1.748, 20.718], [-5.929, 0.683, 18.055], [-9.609, 2.808, 19.38], [-9.612, 4.94, 20.709], [-7.777, 3.884, 18.035], [-4.084, -0.379, 19.376], [-4.079, 1.746, 20.713], [-2.248, 0.69, 18.036], [-5.929, 2.818, 19.39], [-5.924, 4.943, 20.712], [-4.077, 3.876, 18.036], [-0.396, -0.374, 19.387], [-0.397, 1.752, 20.708], [1.45, 0.683, 18.028], [-2.243, 2.812, 19.381], [-2.247, 4.942, 20.712], [-0.406, 3.874, 18.049], [-21.029, -1.569, 15.201], [-15.11, -1.563, 15.1], [-18.068, 0.046, 15.104], [-21.095, 1.625, 15.109], [-12.092, 0.006, 15.094], [-15.052, 1.624, 15.225], [-18.08, 3.218, 15.124], [-6.108, -0.016, 15.134], [-9.091, 1.583, 15.126], [-12.089, 3.207, 15.122], [-0.11, 0.014, 15.099], [-3.127, 1.582, 15.144], [-6.104, 3.18, 15.079], [-9.1, 4.772, 15.195], [-0.117, 3.19, 15.134], [-3.078, 4.769, 15.164], [-19.198, -1.595, 12.379], [-13.211, -1.595, 12.379], [-16.205, 0.0, 12.379], [-19.198, 1.595, 12.379], [-10.218, 0.0, 12.379], [-13.211, 1.595, 12.379], [-16.205, 3.191, 12.379], [-4.23, 0.0, 12.379], [-7.224, 1.595, 12.379], [-10.218, 3.191, 12.379], [-22.192, 3.191, 12.379], [-1.237, 1.595, 12.379], [-4.23, 3.191, 12.379], [-7.224, 4.786, 12.379], [-22.192, 0.0, 12.379], [-1.237, 4.786, 12.379], [-17.442, -1.595, 9.737], [-11.454, 4.786, 9.737], [-14.448, 0.0, 9.737], [-17.442, 1.595, 9.737], [-8.461, 0.0, 9.737], [-11.454, 1.595, 9.737], [-14.448, 3.191, 9.737], [-2.474, 0.0, 9.737], [-5.467, 1.595, 9.737], [-8.461, 3.191, 9.737], [-20.435, 3.191, 9.737], [-23.429, -1.595, 9.737], [-2.474, 3.191, 9.737], [-5.467, 4.786, 9.737], [-20.435, 0.0, 9.737], [-23.429, 1.595, 9.737], [-15.685, -1.595, 7.048], [-9.698, 4.786, 7.048], [-12.691, 0.0, 7.048], [-15.685, 1.595, 7.048], [-6.704, 0.0, 7.048], [-9.698, 1.595, 7.048], [-12.691, 3.191, 7.048], [-0.717, 0.0, 7.048], [-3.71, 1.595, 7.048], [-6.704, 3.191, 7.048], [-18.678, 3.191, 7.048], [-21.672, -1.595, 7.048], [-0.717, 3.191, 7.048], [-3.71, 4.786, 7.048], [-18.678, 0.0, 7.048], [-21.672, 1.595, 7.048]]}}, {"contact_thickness": "5 planes", "contact_strains": [0.0103, -0.006], "area_A2": 152.83, "weight": 0.5, "values": {"electron_barrier_eV": null, "hole_barrier_eV": null, "work_function_of_slab_underside_eV": 4.014, "vacuum_level_change_on_adding_sheet_eV": 0.68, "rigid_work_of_separation_J_per_m2": 0.538, "spacing_between_outer_planes_A": 2.828}, "largest_force_eV_per_A": 0.021, "structure_from_learned_potential": {"cell_A": [[0.0, 6.382, 0.0], [-23.949, -3.191, 0.0], [0.0, 0.0, 30.45]], "symbols": ["Pt", "Se", "Se", "Pt", "Se", "Se", "Pt", "Se", "Se", "Pt", "Se", "Se", "Pt", "Se", "Se", "Pt", "Se", "Se", "Pt", "Se", "Se", "Pt", "Se", "Se", "Pt", "Se", "Se", "Pt", "Se", "Se", "Pt", "Se", "Se", "Pt", "Se", "Se", "Pt", "Se", "Se", "In", "In", "In", "In", "In", "In", "In", "In", "In", "In", "In", "In", "In", "In", "In", "In", "In", "In", "In", "In", "In", "In", "In", "In", "In", "In", "In", "In", "In", "In", "In", "In", "In", "In", "In", "In", "In", "In", "In", "In", "In", "In", "In", "In", "In", "In", "In", "In", "In", "In", "In", "In", "In", "In", "In", "In", "In", "In", "In", "In", "In", "In", "In", "In", "In", "In", "In", "In", "In", "In", "In", "In", "In", "In", "In", "In", "In", "In", "In", "In"], "positions_A": [[-28.568, 2.78, 22.09], [-28.559, 4.9, 23.438], [-26.724, 3.853, 20.758], [-24.872, 2.78, 22.083], [-24.878, 4.903, 23.429], [-23.034, 3.839, 20.764], [-26.721, 5.964, 22.091], [-26.719, 8.1, 23.422], [-24.88, 7.032, 20.751], [-21.189, 2.779, 22.098], [-21.2, 4.913, 23.433], [-19.357, 3.854, 20.755], [-23.041, 5.975, 22.086], [-23.037, 8.095, 23.431], [-21.184, 7.048, 20.766], [-17.515, 2.788, 22.098], [-17.512, 4.906, 23.446], [-15.657, 3.861, 20.777], [-19.349, 5.973, 22.102], [-19.351, 8.1, 23.444], [-17.509, 7.028, 20.784], [-13.827, 2.783, 22.112], [-13.818, 4.914, 23.449], [-11.983, 3.833, 20.786], [-15.664, 5.975, 22.113], [-15.676, 8.107, 23.449], [-13.839, 7.051, 20.771], [-10.141, 2.78, 22.111], [-10.148, 4.909, 23.45], [-8.308, 3.857, 20.783], [-11.98, 5.977, 22.097], [-11.984, 8.093, 23.446], [-10.13, 7.045, 20.765], [-6.45, 2.783, 22.104], [-6.453, 4.907, 23.446], [-4.621, 3.84, 20.759], [-8.303, 5.971, 22.113], [-8.296, 8.103, 23.45], [-6.464, 7.031, 20.779], [-20.791, -1.726, 17.836], [-14.935, -1.898, 17.873], [-17.792, 0.194, 17.888], [-20.871, 1.404, 17.864], [-11.869, 0.136, 17.736], [-14.778, 1.316, 17.887], [-17.919, 3.35, 17.752], [-5.953, 0.285, 17.861], [-8.965, 1.351, 17.836], [-11.871, 3.383, 17.882], [0.232, 0.276, 17.877], [-2.851, 1.411, 17.87], [-5.762, 3.445, 17.86], [-8.791, 4.518, 17.89], [0.027, 3.464, 17.842], [-2.888, 4.666, 17.762], [-19.198, -1.595, 15.055], [-13.211, -1.595, 15.055], [-16.205, 0.0, 15.055], [-19.198, 1.595, 15.055], [-10.218, 0.0, 15.055], [-13.211, 1.595, 15.055], [-16.205, 3.191, 15.055], [-4.23, 0.0, 15.055], [-7.224, 1.595, 15.055], [-10.218, 3.191, 15.055], [-22.192, 3.191, 15.055], [-1.237, 1.595, 15.055], [-4.23, 3.191, 15.055], [-7.224, 4.786, 15.055], [-22.192, 0.0, 15.055], [-1.237, 4.786, 15.055], [-17.442, -1.595, 12.369], [-11.454, 4.786, 12.369], [-14.448, 0.0, 12.369], [-17.442, 1.595, 12.369], [-8.461, 0.0, 12.369], [-11.454, 1.595, 12.369], [-14.448, 3.191, 12.369], [-2.474, 0.0, 12.369], [-5.467, 1.595, 12.369], [-8.461, 3.191, 12.369], [-20.435, 3.191, 12.369], [-23.429, -1.595, 12.369], [-2.474, 3.191, 12.369], [-5.467, 4.786, 12.369], [-20.435, 0.0, 12.369], [-23.429, 1.595, 12.369], [-15.685, -1.595, 9.716], [-9.698, 4.786, 9.716], [-12.691, 0.0, 9.716], [-15.685, 1.595, 9.716], [-6.704, 0.0, 9.716], [-9.698, 1.595, 9.716], [-12.691, 3.191, 9.716], [-0.717, 0.0, 9.716], [-3.71, 1.595, 9.716], [-6.704, 3.191, 9.716], [-18.678, 3.191, 9.716], [-21.672, -1.595, 9.716], [-0.717, 3.191, 9.716], [-3.71, 4.786, 9.716], [-18.678, 0.0, 9.716], [-21.672, 1.595, 9.716], [-13.928, -1.595, 7.0], [-7.941, 4.786, 7.0], [-10.934, 0.0, 7.0], [-13.928, 1.595, 7.0], [-4.947, 0.0, 7.0], [-7.941, 1.595, 7.0], [-10.934, 3.191, 7.0], [-22.909, 3.191, 7.0], [-1.953, 1.595, 7.0], [-4.947, 3.191, 7.0], [-16.922, 3.191, 7.0], [-19.915, -1.595, 7.0], [-22.909, 0.0, 7.0], [-1.953, 4.786, 7.0], [-16.922, 0.0, 7.0], [-19.915, 1.595, 7.0]]}, "structure_after_dft": {"cell_A": [[0.0, 6.382, 0.0], [-23.949, -3.191, 0.0], [0.0, 0.0, 30.45]], "symbols": ["Pt", "Se", "Se", "Pt", "Se", "Se", "Pt", "Se", "Se", "Pt", "Se", "Se", "Pt", "Se", "Se", "Pt", "Se", "Se", "Pt", "Se", "Se", "Pt", "Se", "Se", "Pt", "Se", "Se", "Pt", "Se", "Se", "Pt", "Se", "Se", "Pt", "Se", "Se", "Pt", "Se", "Se", "In", "In", "In", "In", "In", "In", "In", "In", "In", "In", "In", "In", "In", "In", "In", "In", "In", "In", "In", "In", "In", "In", "In", "In", "In", "In", "In", "In", "In", "In", "In", "In", "In", "In", "In", "In", "In", "In", "In", "In", "In", "In", "In", "In", "In", "In", "In", "In", "In", "In", "In", "In", "In", "In", "In", "In", "In", "In", "In", "In", "In", "In", "In", "In", "In", "In", "In", "In", "In", "In", "In", "In", "In", "In", "In", "In", "In", "In", "In", "In"], "positions_A": [[-28.566, 2.796, 21.979], [-28.556, 4.916, 23.32], [-26.717, 3.855, 20.641], [-24.871, 2.796, 21.99], [-24.88, 4.92, 23.321], [-23.026, 3.855, 20.648], [-26.722, 5.981, 21.988], [-26.724, 8.118, 23.315], [-24.888, 7.051, 20.644], [-21.194, 2.789, 21.998], [-21.195, 4.925, 23.325], [-19.362, 3.864, 20.648], [-23.042, 5.987, 21.988], [-23.036, 8.107, 23.325], [-21.186, 7.046, 20.654], [-17.514, 2.796, 22.007], [-17.508, 4.92, 23.332], [-15.661, 3.858, 20.657], [-19.347, 5.985, 21.999], [-19.358, 8.109, 23.336], [-17.507, 7.043, 20.67], [-13.823, 2.792, 21.997], [-13.832, 4.918, 23.336], [-11.987, 3.853, 20.669], [-15.666, 5.982, 21.998], [-15.66, 8.11, 23.331], [-13.833, 7.054, 20.648], [-10.14, 2.794, 21.985], [-10.13, 4.917, 23.324], [-8.3, 3.859, 20.642], [-11.982, 5.988, 22.006], [-11.977, 8.115, 23.325], [-10.133, 7.052, 20.638], [-6.45, 2.798, 21.995], [-6.453, 4.924, 23.318], [-4.604, 3.861, 20.633], [-8.299, 5.983, 21.989], [-8.304, 8.114, 23.322], [-6.464, 7.048, 20.656], [-20.933, -1.609, 17.946], [-14.91, -1.665, 17.827], [-17.97, -0.046, 17.794], [-20.96, 1.586, 17.772], [-11.962, -0.026, 17.8], [-14.998, 1.527, 17.849], [-17.941, 3.157, 17.795], [-5.997, -0.022, 17.784], [-8.904, 1.574, 17.906], [-11.976, 3.13, 17.791], [0.006, 0.02, 17.792], [-3.033, 1.632, 17.754], [-5.959, 3.205, 17.807], [-9.01, 4.766, 17.783], [0.008, 3.191, 17.785], [-2.921, 4.82, 17.971], [-19.198, -1.595, 15.056], [-13.211, -1.595, 15.056], [-16.205, 0.0, 15.056], [-19.198, 1.595, 15.056], [-10.218, 0.0, 15.056], [-13.211, 1.595, 15.056], [-16.205, 3.191, 15.056], [-4.23, 0.0, 15.056], [-7.224, 1.595, 15.056], [-10.218, 3.191, 15.056], [-22.192, 3.191, 15.056], [-1.237, 1.595, 15.056], [-4.23, 3.191, 15.056], [-7.224, 4.786, 15.056], [-22.192, 0.0, 15.056], [-1.237, 4.786, 15.056], [-17.442, -1.595, 12.418], [-11.454, 4.786, 12.418], [-14.448, 0.0, 12.418], [-17.442, 1.595, 12.418], [-8.461, 0.0, 12.418], [-11.454, 1.595, 12.418], [-14.448, 3.191, 12.418], [-2.474, 0.0, 12.418], [-5.467, 1.595, 12.418], [-8.461, 3.191, 12.418], [-20.435, 3.191, 12.418], [-23.429, -1.595, 12.418], [-2.474, 3.191, 12.418], [-5.467, 4.786, 12.418], [-20.435, 0.0, 12.418], [-23.429, 1.595, 12.418], [-15.685, -1.595, 9.825], [-9.698, 4.786, 9.825], [-12.691, 0.0, 9.825], [-15.685, 1.595, 9.825], [-6.704, 0.0, 9.825], [-9.698, 1.595, 9.825], [-12.691, 3.191, 9.825], [-0.717, 0.0, 9.825], [-3.71, 1.595, 9.825], [-6.704, 3.191, 9.825], [-18.678, 3.191, 9.825], [-21.672, -1.595, 9.825], [-0.717, 3.191, 9.825], [-3.71, 4.786, 9.825], [-18.678, 0.0, 9.825], [-21.672, 1.595, 9.825], [-13.928, -1.595, 7.152], [-7.941, 4.786, 7.152], [-10.934, 0.0, 7.152], [-13.928, 1.595, 7.152], [-4.947, 0.0, 7.152], [-7.941, 1.595, 7.152], [-10.934, 3.191, 7.152], [-22.909, 3.191, 7.152], [-1.953, 1.595, 7.152], [-4.947, 3.191, 7.152], [-16.922, 3.191, 7.152], [-19.915, -1.595, 7.152], [-22.909, 0.0, 7.152], [-1.953, 4.786, 7.152], [-16.922, 0.0, 7.152], [-19.915, 1.595, 7.152]]}}], "notes_on_the_results": {"why_null": "Values of electron_barrier_eV and hole_barrier_eV that aren't known to be sound are left out."}, "run_times": ["starting structure from the learned potential PET-MAD, 2 runs (103 to 119 atoms): 46 to 67 s each on 16 vCPUs (AMD EPYC, Intel Xeon).", "r²SCAN+rVV10 relaxation in our DFT code, 2 runs (103 to 119 atoms): 750 to 1,837 s each on 60 vCPUs (AMD EPYC, Intel Xeon).", "r²SCAN+rVV10 single point in our DFT code, 2 runs (103 to 119 atoms): 259 to 264 s each on 60 vCPUs (AMD EPYC).", "r²SCAN+rVV10 single points on the whole and its two parts in our DFT code, 2 runs (103 to 119 atoms): 199 to 272 s each on 60 vCPUs (AMD EPYC).", "single point in r²SCAN+rVV10, in our DFT code, 2 runs (64 to 80 atoms): 179 to 317 s each on 16 vCPUs (AMD EPYC, Intel Xeon)."]}